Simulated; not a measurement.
{"formula": "CsScVBr6", "space_group": "P312", "property": "magnetocrystalline anisotropy and orbital moments", "method": {"name": "r²SCAN with spin–orbit coupling, in the projected form, by second variation", "program": "dft", "known_error": "On insulators with first-row d³ or high-spin d⁵ ions in our tests, it missed the measured anisotropy by up to 0.35 meV per magnetic atom. On eight of those in the DFT code, second variation missed by up to 0.13 meV, which was half of that crystal's measured value, and gave the wrong sign for one with a tiny anisotropy. r²SCAN has no unique form for spins that can tilt. On 60 random magnets with small cells, in the DFT code but with older PAW data and coarser k-meshes, the spin–orbit part in its multicollinear form, which we trust less, differed from the projected form's by a median of 21%, and had the other sign for 6. In the projected form, second variation came within 10% of self-consistent runs for 56 of the 58 of those that had both."}, "notes": ["These values belong to the calculated collinear order, which may well not be the real one, and another order would have others.", "The anisotropy is for 0 K, and includes the dipolar energy. We haven't tested the orbital moments against measurements.", "The remaining notes are on the crystal's structure and ground state.", "In our tests on five chlorides and bromides, the gap in r²SCAN with a U was up to 1.5 eV too narrow.", "r²SCAN+U+rVV10 can choose the wrong magnetic order, or give one to a crystal that really has none."], "caution": "Some of these results are doubtful; see the notes after them.", "values": {"anisotropy_constant_MJ_per_m3": 0.0073, "anisotropy_energy_meV_per_magnetic_atom": 0.015, "easy_axis": "c", "direction_is_clear_of_the_known_error": false, "spin_magnetisation_T": 0.11, "orbital_moments_μB": {"spins along c": {"V": -0.008}, "spins along [1 −1 0]": {"V": -0.008}}}, "structure": {"cell": {"a": 6.765, "c": 8.223}, "sites": [["Cs", "1a", 0, 0, 0], ["Sc", "1d", "1/3", "2/3", 0.5], ["V", "1f", "2/3", "1/3", 0.5], ["Br", "6l", 0.361, 0.0004, 0.3151]], "relaxed_in": "r²SCAN+U+rVV10 (U = 1 eV on V)", "starting_structure": "a calculated one from the Alexandria database"}, "ground_state": {"method": "r²SCAN+U+rVV10", "program": "dft", "energy_above_hull_meV_per_atom": 54, "magnetic_order": "ferromagnetic", "kind_of_order_is_decided_in_this_method": false}, "notes_on_the_results": {"notes": ["Spin–orbit coupling is added to the collinear state by second variation. In r²SCAN the spin moments within atomic spheres are V 2.56 μB. This calculation leaves out the U, so its moments and gap differ from the ground state's. Without spin–orbit coupling, and on a rough k-mesh, the gap is about 1.7 eV.", "The easy axis comes out as c. Spins at right angles to it, along [1 −1 0], cost 0.0148 meV per magnetic atom more, so K = 0.0073 MJ/m³, to within about 0.0002 from the k-points and their smearing. K is less than semilocal functionals usually miss by in an insulator, so which direction is easier isn't settled.", "In meV per magnetic atom, the energy along [1 −1 0] less that along c is made of +0.0184 from spin–orbit coupling in second variation and −0.0036 from the dipolar fields between the atoms (without a sample's shape). Half the change in each element's spin–orbit energy is Cs −0.0010, Sc −0.0014, V +0.0074, Br +0.0135. That splits what two elements cause together equally between them, and would add up to the first part if second order were exact.", "Orbital moments are means over a site's atoms, projected on orthogonalised (Löwdin) atomic orbitals, in second variation, and positive where parallel to the atom's spin.", "The anisotropy field 2|K|/M would be 0.170 T and the hardness 0.89, but no field, magnetic hardness or energy product is given as a value, since K's sign isn't settled.", "The dipolar part is summed over the spin density of the run without spin–orbit coupling. It leaves out each atom's field on itself, taking an atom to be all the points that lie nearest to it. With touching spheres as the atoms, it would be −0.0034 meV per magnetic atom, in place of −0.0036.", "In its projected form, r²SCAN sees the spin density only along the direction that is being tested, so a tilt of the spins away from that direction has no exchange field.", "The finest k-mesh has 384 points, with a smearing of 0.05 eV. The directions are compared by their free energies at that smearing. The PAW data and the cutoff, of 429 eV, are the defaults of the DFT code.", "The remaining notes are on the crystal's structure and ground state.", "The magnetic order is undecided, since the lowest states are too close to rank with confidence."]}, "run_times": {"this_property": ["r²SCAN single point (9 atoms, 48 k-points, spin-polarised): 26 s on 4 vCPUs (Intel Xeon).", "NumPy and SciPy, dipolar sum over the spin density: 18 s on 4 vCPUs (Intel Xeon).", "r²SCAN single point with force-theorem magnetic anisotropy, continued from the converged state (9 atoms, 48 k-points, 384-point k-mesh for the non-self-consistent bands, spin-polarised): 2.9 min on 4 vCPUs (Intel Xeon).", "Together these used 14 vCPU-minutes."]}}